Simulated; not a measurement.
{"formula": "SrIrO3", "space_group": "C2/c", "property": "vacancy", "of": {"defect": "Ir vacancy", "site": ["Ir", "8f", 0.021, 0.336, 0.1538], "charge": 0}, "method": {"name": "r²SCAN supercell, relaxed in a fixed cell", "program": "dft", "known_error": "In 25 pure metals the vacancy's energy was 0.3 eV from the measured one on average and up to 1.1 eV off; no alloy or metallic compound was checked, and of magnetic compounds only two oxides, whose O vacancies were 0.3 and 0.9 eV too high."}, "notes": ["It is in a ferromagnetic supercell of 90 atoms that repeats every 9.6 Å.", "An element's sites are numbered in the order in which the structure lists them.", "The values leave out spin–orbit coupling.", "The remaining notes are on the crystal's structure and ground state.", "A real form can lie above another if it is made at high pressure or temperature. DFT can also misrank two forms, as r²SCAN puts rutile above anatase, and hcp Co above bcc.", "Without a U, r²SCAN can turn an insulating oxide or halide with moments into a metal.", "r²SCAN can give a metal moments that are too large, or that the real one lacks, and can choose the wrong order."], "caution": "Some of these results are doubtful; see the notes after them.", "structure": {"cell": {"a": 5.612, "b": 9.569, "c": 14.219, "beta": 93.4}, "sites": [["Sr", "4e", 0, 0.0079, 0.25], ["Sr", "8f", 0.0156, 0.3337, 0.6003], ["Ir", "4a", 0, 0, 0], ["Ir", "8f", 0.021, 0.336, 0.1538], ["O", "4e", 0, 0.4953, 0.25], ["O", "8f", 0.0773, 0.1491, 0.094], ["O", "8f", 0.1738, 0.0939, 0.8999], ["O", "8f", 0.1972, 0.403, 0.455], ["O", "8f", 0.231, 0.2644, 0.2646]], "relaxed_in": "r²SCAN", "starting_structure": "a calculated one from the Materials Project"}, "values": {"formation_energy_with_its_atom_put_in_its_element_eV": 0.58, "the_same_with_no_atom_moved_eV": 3.93, "element_as": "fcc Ir (space group Fm-3m)", "change_of_net_moment_muB": 3.5}, "ground_state": {"method": "r²SCAN", "program": "dft", "energy_above_hull_meV_per_atom": 36, "magnetic_order": "ferromagnetic"}, "notes_on_the_results": {"notes": ["Of the sites that DFT relaxed, the cheapest is Ir2.", "Relaxing moves the nearest atoms: 6 O by 0.02 to 0.27 Å outwards. The distances that shorten by 0.4 Å or more, to under 3.6 Å, are 1 O–Sr from 3.16 to 2.70 Å, 2 O–Sr from 3.29 to 2.79 Å, 1 O–Sr from 3.29 to 2.88 Å and 1 O–O from 3.90 to 3.43 Å.", "One Sr lies 8.3 Å away, about as far as the supercell reaches, yet its bond to one O, which is 6.1 Å from the defect, goes from 2.88 to 2.67 Å. So the distortion may be that of the defect and its copies together, and a lone one's may differ. A learned potential (PET-OMat) gave DFT its first guesses, and found no other low minimum by pushing the atoms around this vacancy. From the undistorted crystal, DFT reached the same energy. Also relaxed: Ir1, 0.68 eV higher (its largest move is Sr's 0.43 Å and its shortest new contact is O–Sr at 2.61 Å). That comparison is only on the relaxation's coarser k-points.", "The crystal lies above a mixture that has elemental Ir, so Ir's chemical potential in it may be above the element's, which would raise the energy by as much.", "The remaining notes are on the crystal's structure and ground state.", "The crystal lies 36 meV per atom above another structure of this formula, one built by analogy with a form of CaIrO₃, in space group Cmcm.", "The ground state leaves out spin–orbit coupling, which is strong on Ir, and can change or remove the moments, and with them the order and any gap.", "A further run with spin–orbit coupling ended with markedly other moments than the ground state's, which may or may not be the coupling's doing."]}, "run_times": {"this_property": ["The learned potential PET-OMat, relaxations of a supercell with a vacancy (89 atoms, 2 defect positions): 2.9 min on 16 vCPUs (AMD EPYC).", "r²SCAN relaxation in a fixed cell, 5 runs (18 k-points, spin-polarised): from 3.1 min (89 atoms, 8 steps) to 9.6 min (89 atoms, 13 steps) on 16 vCPUs (AMD EPYC), summing to 31 min.", "r²SCAN single point, 4 runs (spin-polarised): from 22 s (30 atoms, 54 k-points) to 2.3 min (89 atoms, 18 k-points) on 16 vCPUs (AMD EPYC), summing to 5.7 min.", "r²SCAN single point, 2 runs (128 k-points, spin-polarised): 8.7 min (90 atoms) and 11 min (89 atoms) on 32 vCPUs (AMD EPYC).", "Together these used 21 vCPU-hours.", "Its runs, timed or not, include those on the perfect crystal, but not any shared ones behind its element's energy."]}}